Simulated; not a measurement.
{"formula": "RbInBr3", "space_group": "P-3", "property": "Bader charges", "method": {"name": "r²SCAN+rVV10, with Bader's analysis of the density", "program": "our DFT code", "known_error": "In our tests on over 100 crystals, our DFT code's and VASP's mean charges of an element differed by 0.01 e in the median, and by about 0.3 e at most, in perchlorates, where our DFT code's match a calculation with all the electrons."}, "notes": ["A Bader charge is not an oxidation state: in a salt it's usually smaller, and in an alloy it also counts how the atoms share the space.", "Our own script averages the atoms' charges, and gives any maximum of the density on a bond between two like atoms of a non-metal or metalloid to those atoms.", "The remaining notes are on the crystal's structure and ground state.", "The gap of a halide in r²SCAN+rVV10 is typically 25 to 35% too narrow, by our tests."], "caution": "The crystal's structure or ground state is in some doubt; see the notes after the results.", "structure": {"cell": {"a": 8.669, "c": 10.901}, "sites": [["Rb", "2c", 0, 0, 0.227], ["Rb", "2d", "1/3", "2/3", 0.3708], ["In", "2d", "1/3", "2/3", 0.7444], ["In", "2d", "1/3", "2/3", 0.9953], ["Br", "6g", 0.0865, 0.3971, 0.118], ["Br", "6g", 0.1022, 0.3857, 0.624]], "relaxed_in": "r²SCAN+rVV10", "starting_structure": "a calculated one from the Open Quantum Materials Database"}, "values": {"mean_charges_e": {"Rb": 0.86, "In": 1.07, "Br": -0.64}, "mean_basin_volumes_Å3": {"Rb": 28.7, "In": 21.3, "Br": 41.0}}, "ground_state": {"method": "r²SCAN+rVV10", "program": "our DFT code", "energy_above_hull_meV_per_atom": 0, "magnetic_order": "none"}, "notes_on_the_results": {"notes": ["The basins leave out 2% of the cell, where the density is under 0.001 electrons per bohr³.", "The remaining notes are on the crystal's structure and ground state.", "Learned potentials relaxed some other structures of this formula and put them higher, and DFT didn't calculate them, so one may still be lower."]}, "run_times": {"this_property": ["Our DFT code, r²SCAN+rVV10 single point with Bader charges (20 atoms, 72 k-points): 20 s on 16 vCPUs (Intel Xeon)."]}}